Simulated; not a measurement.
{"formula": "Sc3InC", "space_group": "Pm-3m", "property": "Seebeck coefficient against doping and temperature", "of": {"carriers": "holes"}, "method": {"name": "Boltzmann equation at a constant relaxation time, on r²SCAN's bands with spin–orbit coupling", "program": "The DFT code and BoltzTraP2 26.3.1", "known_error": "In our tests on six undoped semimetals at 300 K, it had the wrong sign in four, and missed the measured coefficients by 9 to 177 μV/K. In later tests with the DFT code on ScAs and WSi₂, whose bands overlap by over 1 eV, it had the right signs, and missed their small coefficients by up to 7 μV/K. Our only test on a doped crystal whose bands overlap by over 0.1 eV in r²SCAN was Cu₃SbSe₄, which is really a semiconductor, and there it missed measured coefficients by up to 340 μV/K."}, "notes": ["BoltzTraP2 interpolated the bands from 87 k-points that symmetry leaves distinct, and misses further points near the edges by about 1 meV.", "Each mass is that of one parabolic band with as many holes and the same conductivity or Seebeck coefficient. Those are of the holes alone, and count the undoped crystal's own among them.", "While one sign of carrier conducts, the coefficient depends on how the relaxation time changes with energy, and not on its length. The second set of values has scattering in proportion to the density of states, which in doped crystals missed measurements by more, nearly always falling short, and sometimes had the wrong sign. Among undoped semimetals it had the measured sign in CoSi, NbP, NbAs, TaAs and ScAs, but on r²SCAN's bands not in Fe₂VAl.", "Doping only moves the Fermi level in the static crystal's bands, which is crude at 10²¹ per cm³. Phonon drag and polarons are left out, and whether the crystal can be so doped or so heated isn't calculated."], "caution": "Some of these results are doubtful; see the notes after them.", "values": {"net_doping_per_cm3": [1e+18, 1e+19, 1e+20, 1e+21], "seebeck_coefficient_microvolt_per_K": {"300 K": [-38, -36, -9, 50], "600 K": [-25, -23, 3, 90], "900 K": [-11, -9, 9, 106]}, "seebeck_coefficient_with_scattering_by_density_of_states_microvolt_per_K": {"300 K": [22, 22, 22, -23], "600 K": [16, 16, 15, -15], "900 K": [7, 7, 7, -6]}, "conductivity_over_relaxation_time_1e18_per_ohm_m_s": {"300 K": [10, 10, 9.3, 30], "600 K": [13, 13, 13, 28], "900 K": [18, 18, 18, 28]}, "undoped_seebeck_coefficient_microvolt_per_K": {"300 K": -38, "600 K": -25, "900 K": -11}, "undoped_seebeck_coefficient_with_scattering_by_density_of_states_microvolt_per_K": {"300 K": 22, "600 K": 16, "900 K": 7}, "undoped_conductivity_over_relaxation_time_1e18_per_ohm_m_s": {"300 K": 10, "600 K": 13, "900 K": 18}, "undoped_carriers_of_each_sign_per_cm3": {"300 K": 9.1e+19, "600 K": 1.6e+20, "900 K": 2.7e+20}, "fermi_level_below_the_valence_band_top_eV": {"300 K": [0.11, 0.11, 0.14, 0.35], "600 K": [0.12, 0.13, 0.15, 0.32], "900 K": [0.13, 0.13, 0.15, 0.29]}, "conductivity_mass_in_electron_masses": {"300 K": [0.58, 0.58, 0.61, 0.95], "600 K": [0.69, 0.69, 0.72, 1.0], "900 K": [0.87, 0.87, 0.89, 1.1]}, "seebeck_mass_in_electron_masses": {"300 K": [0.65, 0.65, 0.66, 1.7], "600 K": [0.84, 0.84, 0.89, 1.7], "900 K": [1.2, 1.2, 1.3, 1.8]}, "highest_power_factor_over_relaxation_time_1e10_W_per_m_K2_s": {"300 K": 7.6, "600 K": 23, "900 K": 31}, "doping_at_that_power_factor_per_cm3": {"300 K": 1e+21, "600 K": 1e+21, "900 K": 1e+21}, "seebeck_coefficient_at_that_power_factor_microvolt_per_K": {"300 K": 50, "600 K": 90, "900 K": 106}, "overlap_of_these_bands_eV": 0.17}, "structure": {"cell": {"a": 4.543}, "sites": [["Sc", "3c", 0, 0.5, 0.5], ["In", "1a", 0, 0, 0], ["C", "1b", 0.5, 0.5, 0.5]], "relaxed_in": "r²SCAN", "starting_structure": "a calculated one from the Materials Project"}, "ground_state": {"method": "r²SCAN", "program": "dft", "energy_above_hull_meV_per_atom": 0, "magnetic_order": "none"}, "notes_on_the_results": {"notes": ["The undoped crystal's own electrons and holes change the coefficient by 10 μV/K or more up to 10²⁰ per cm³ at 300 K, up to 10²⁰ at 600 K and up to 10²¹ at 900 K, and the second set's often at heavier doping and lower temperature too. Those values, of which some even have their sign reversed, hang on the overlap, and on giving electrons and holes the same relaxation time. r²SCAN can close a real gap. HSE06 gives these bands no gap.", "The bands have an overlap of 0.17 eV, against an overlap of 0.21 eV without spin–orbit coupling. A narrow gap or an overlap can change much with the method, and these results with it.", "Within 0.3 eV of their top, the valence bands have maxima at Γ (one valley) and at a point near k = (0.15, 0, 0) (6 valleys, 0.25 eV lower). Here k is in the reciprocal axes of the conventional cell. Valleys with a barrier of under 15 meV between them count as one.", "If the real crystal has a gap, even HSE06 may leave it too narrow or closed, since the structure was relaxed without one, which can move the bonds that set it.", "The undoped values hang on the overlap, and the coefficient above all on the assumption that electrons and holes have the same relaxation time. At 300, 600 and 900 K the two sets disagree even in its sign, so the bands alone don't settle it.", "The highest power factor is sought among the dopings of 10¹⁷ to 10²¹ per cm³ that give the coefficient the carriers' own sign, and leave the Fermi level within 0.5 eV of the overlap. At 300, 600 and 900 K it is still rising at one of those limits. At 300 and 600 K its coefficient is under 100 μV/K in size, so the carriers' own conduction of heat would leave a poor thermoelectric."]}, "run_times": {"this_property": ["r²SCAN+SOC single point with band energies (5 atoms, 9×9×9 k-mesh, bands at 28 k-points): 14 s on 4 vCPUs (AMD EPYC).", "r²SCAN+SOC single point with band energies, 2 runs (5 atoms, 9×9×9 k-mesh): 7 s (bands at 36 k-points) and 7 s (bands at 43 k-points) on 16 vCPUs (AMD EPYC).", "BoltzTraP2, band interpolation and Boltzmann transport (5 atoms, 5 bands, 87 irreducible k-points): 5 s on 4 vCPUs (AMD EPYC).", "BoltzTraP2, band interpolation and search for valleys (5 atoms, 5 bands, 87 irreducible k-points): 3 s on 4 vCPUs (AMD EPYC).", "Together these used 5.2 vCPU-minutes."]}}